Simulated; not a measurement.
{"formula": "CaHfZr2N4", "space_group": "Imma", "property": "optical response and colour of a metal", "method": {"name": "r²SCAN", "program": "dft", "known_error": "In our tests on 21 metals, its reflectance near 633 nm missed the measured one by 4 percentage points in the median, but by 19 to 28 in copper, TiN and AuAl₂, and in an earlier test by 38 in VN."}, "notes": ["The spectrum is that of independent particles, without local fields or spin–orbit coupling. The free electrons' damping isn't calculated, but taken as 0.1 eV. The transitions between bands are smeared by 0.1 eV, and their lifetimes, which would smooth peaks and dips, are left out.", "A reflectance is a flat surface's at normal incidence, and the colour is that of its mirror reflection in daylight. They and ε are means over polarisations. The film is free-standing and has that mean ε, and the sunlight is AM1.5G. The sphere is far smaller than the wavelength, and a value for a range is a mean over photon energy. The dip is the lowest clear local minimum from 390 to 750 nm, and its place is only rough.", "The lowest plasmon is taken as the first energy at which ε₁ rises through zero with an ε₂ under 2, or under 5 if that zero is sharp. The strongest peak of energy loss can lie far higher."], "structure": {"cell": {"a": 6.522, "b": 6.568, "c": 9.232}, "sites": [["Ca", "4c", 0.25, 0.25, 0.25], ["Hf", "4a", 0, 0, 0], ["Zr", "4b", 0, 0, 0.5], ["Zr", "4d", 0.25, 0.25, 0.75], ["N", "8h", 0, 0.0171, 0.7526], ["N", "8i", 0.2439, 0.25, 0.9939]], "relaxed_in": "r²SCAN", "starting_structure": "a calculated one from the Alexandria database"}, "values": {"unscreened_plasma_energy_of_free_electrons_eV": 5.63, "least_unscreened_plasma_energy_over_polarisations_eV": 5.44, "polarisation_of_plasmon_and_onset": "none, as they are those of the mean ε", "lowest_plasmon_eV": 2.35, "interband_onset_eV": null, "width_of_clear_window_above_plasmon_eV": 0.39, "reflectance_percent": {"450 nm": 11, "550 nm": 39, "633 nm": 73, "650 nm": 75}, "permittivity_at_633_nm": {"ε1": -4.1, "ε2": 2.0}, "dip_in_reflectance": {"wavelength_nm": 490, "reflectance_percent": 4}, "interband_ε2": {"0.5 eV": 18, "0.75 eV": 6.3, "1 eV": 4.7, "1.25 eV": 2.6, "1.5 eV": 2.4, "2 eV": 1.4, "3 eV": 2.5, "5 eV": 4.1}, "plasmonic_quality_−ε1/ε2_at_633_nm": 2.0, "colour_CIELAB": {"L*": 70, "a*": 29, "b*": 53, "C*": 61}, "sunlight_absorbed_by_an_opaque_piece_percent": 36, "daylight_through_a_10_nm_film_percent": 85, "width_of_hyperbolic_range_eV": 0.0, "absorption_of_a_small_sphere_in_water_um2_per_um3": {"400 to 700 nm": 36, "700 to 1350 nm": 7.8}, "mean_interband_ε2_from_800_to_2500_nm": 5.6}, "ground_state": {"method": "r²SCAN", "program": "dft", "energy_above_hull_meV_per_atom": 42, "magnetic_order": "none"}, "notes_on_the_results": {"notes": ["The free electrons' plasma energy is 5.63 eV (5.4 along a, 5.9 along b and 5.5 along c). With the transitions between bands, the lowest plasmon lies at 2.35 eV, where the mean ε₁ rises through zero and ε₂, with the free electrons' part, is 1.1. By axis, the lowest plasmons are: 2.30 eV along a, 2.36 eV along b and 2.38 eV along c.", "The mean ε₂ of the transitions between bands is already over 1 at 0.3 eV, the lowest energy that is looked at, so no onset is given. But it falls under 1 higher up. Counting only energies below 5 eV, it stays there longest from 2.21 eV, and that stretch ends at 2.74 eV. It stays under 1 from the plasmon up to 2.74 eV, which is a clear window of 0.39 eV.", "At 633 nm, by axis, ε is −3.6 + 1.4i along a, −4.1 + 1.1i along b and −4.6 + 3.5i along c. Depending on the polarisation, it reflects 75% along a, 81% along b and 63% along c, a contrast of 19 points by the unrounded values.", "Between 0.5 and 5 eV, a small sphere of it in water absorbs with its most prominent peak at 2.00 eV, where its cross-section for each volume is 142 μm² per μm³ and ε is −3.6 + 1.0i for the polarisation that absorbs most. The sphere's plasmon needs ε₁ near −3.5 and a small ε₂.", "From 2.31 eV to 2.38 eV, ε₁ is negative for one polarisation and positive for another. But to count as hyperbolic it has to be larger in size than ε₂ in both, and no such range is 0.05 eV wide. Within that stretch it comes nearest at 2.34 eV, where ε is 0.31 + 0.98i along a, −0.19 + 0.76i along b and −0.40 + 1.6i along c."]}, "run_times": {"this_property": ["r²SCAN single point with independent-particle optics (16 atoms, 300 k-points, 150-point k-mesh for the optics, 186 bands, k·p interpolation between the k-points): 3.9 min on 4 vCPUs (Intel Xeon)."]}}